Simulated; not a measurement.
{"series": "dissociative adsorption, as the site changes (reaction: Ga(CH₃)₃(g) → Ga(CH₃)₂* + CH₃*; crystal: GaN; face: (10-10); cover of the other sites: none)", "what_changes": "the site", "about": "These values are gathered from the members' own records, and the series may have further members that aren't given here. A pair of members is compared in the methods that have both. The methods disagree on it if two put it in opposite orders, each by more than any stated margin, and it's otherwise too close to tell if one is within that margin. Signs are counted likewise. A percentage is null where the mean size is within the margin. Agreement between methods doesn't show that they're right.", "quantities": [{"quantity": "the adsorption energy, in eV", "methods_and_checks": ["Plane-wave PAW DFT on slabs in the DFT code, with no zero-point terms. A learned potential proposed the structures, r²SCAN+rVV10 converged them, and any other method is a single point on those. This sort of step missed our check against measurements. Against 3 measured activation energies of hydrides' and HCl's sticking on Si(001) and Ge(001), with zero-point terms added and the lowest of our mechanisms for each, r²SCAN+rVV10 was off by 0.33 eV on average (98% of their mean size), and too low in each. On the same structures the error was 0.26 eV (77%) in HSE06-D3(BJ), 0.21 eV (62%) in rev-vdW-DF2, 0.19 eV (57%) in RPBE. An apparent activation energy of sticking is only a rough measure of the saddle's energy from the gas. RPBE has no dispersion term, so can put a state that dispersion binds, as it does a large adsorbed molecule, far too high. The methods' agreement is therefore also counted without it."], "members": [{"member": "at two bonded surface atoms (bare Ga and bare N)", "r²SCAN+rVV10": -1.67, "HSE06-D3(BJ)": -1.79, "rev-vdW-DF2": -1.35, "RPBE": -0.15, "ωB97M-V": -1.75}, {"member": "at two top atoms that face each other across a trough (bare Ga and bare N)", "r²SCAN+rVV10": -1.67, "HSE06-D3(BJ)": -1.79, "rev-vdW-DF2": -1.35, "RPBE": -0.15, "ωB97M-V": -1.75}], "agreement": {"margin": 0.03, "all methods but RPBE": {"on_each_member's_sign": {"agree": 2, "disagree": 0}, "on_each_pair's_order": {"agree": 0, "disagree": 0, "too_close_to_tell": 1}}, "all methods": {"on_each_member's_sign": {"agree": 2, "disagree": 0}, "on_each_pair's_order": {"agree": 0, "disagree": 0, "too_close_to_tell": 1}}, "HSE06-D3(BJ) against r²SCAN+rVV10": {"on_each_member's_sign": {"agree": 2, "disagree": 0}, "on_each_pair's_order": {"agree": 0, "disagree": 0, "too_close_to_tell": 1}, "mean_difference": -0.12, "mean_absolute_difference_as_percent_of_the_mean_size": 7.2, "mean_absolute_difference_in_changes_between_members_as_percent_of_their_mean_size": null}, "rev-vdW-DF2 against r²SCAN+rVV10": {"on_each_member's_sign": {"agree": 2, "disagree": 0}, "on_each_pair's_order": {"agree": 0, "disagree": 0, "too_close_to_tell": 1}, "mean_difference": 0.32, "mean_absolute_difference_as_percent_of_the_mean_size": 19.2, "mean_absolute_difference_in_changes_between_members_as_percent_of_their_mean_size": null}, "ωB97M-V against r²SCAN+rVV10": {"on_each_member's_sign": {"agree": 2, "disagree": 0}, "on_each_pair's_order": {"agree": 0, "disagree": 0, "too_close_to_tell": 1}, "mean_difference": -0.08, "mean_absolute_difference_as_percent_of_the_mean_size": 4.8, "mean_absolute_difference_in_changes_between_members_as_percent_of_their_mean_size": null}, "RPBE against r²SCAN+rVV10": {"on_each_member's_sign": {"agree": 2, "disagree": 0}, "on_each_pair's_order": {"agree": 0, "disagree": 0, "too_close_to_tell": 1}, "mean_difference": 1.52, "mean_absolute_difference_as_percent_of_the_mean_size": 91.0, "mean_absolute_difference_in_changes_between_members_as_percent_of_their_mean_size": null}}}, {"quantity": "the reaction energy, in eV", "methods_and_checks": ["Plane-wave PAW DFT on slabs in the DFT code, with no zero-point terms. A learned potential proposed the structures, r²SCAN+rVV10 converged them, and any other method is a single point on those. This sort of step missed our check against measurements. Against 3 measured activation energies of hydrides' and HCl's sticking on Si(001) and Ge(001), with zero-point terms added and the lowest of our mechanisms for each, r²SCAN+rVV10 was off by 0.33 eV on average (98% of their mean size), and too low in each. On the same structures the error was 0.26 eV (77%) in HSE06-D3(BJ), 0.21 eV (62%) in rev-vdW-DF2, 0.19 eV (57%) in RPBE. An apparent activation energy of sticking is only a rough measure of the saddle's energy from the gas. RPBE has no dispersion term, so can put a state that dispersion binds, as it does a large adsorbed molecule, far too high. The methods' agreement is therefore also counted without it."], "members": [{"member": "at two bonded surface atoms (bare Ga and bare N)", "r²SCAN+rVV10": -2.57, "HSE06-D3(BJ)": -2.71, "rev-vdW-DF2": -2.28, "RPBE": -1.19, "ωB97M-V": -2.65}, {"member": "at two top atoms that face each other across a trough (bare Ga and bare N)", "r²SCAN+rVV10": -2.01, "HSE06-D3(BJ)": -2.12, "rev-vdW-DF2": -1.73, "RPBE": -0.66, "ωB97M-V": -2.06}], "agreement": {"margin": 0.03, "all methods but RPBE": {"on_each_member's_sign": {"agree": 2, "disagree": 0}, "on_each_pair's_order": {"agree": 1, "disagree": 0}}, "all methods": {"on_each_member's_sign": {"agree": 2, "disagree": 0}, "on_each_pair's_order": {"agree": 1, "disagree": 0}}, "HSE06-D3(BJ) against r²SCAN+rVV10": {"on_each_member's_sign": {"agree": 2, "disagree": 0}, "on_each_pair's_order": {"agree": 1, "disagree": 0}, "mean_difference": -0.125, "mean_absolute_difference_as_percent_of_the_mean_size": 5.5, "mean_absolute_difference_in_changes_between_members_as_percent_of_their_mean_size": 5.4}, "rev-vdW-DF2 against r²SCAN+rVV10": {"on_each_member's_sign": {"agree": 2, "disagree": 0}, "on_each_pair's_order": {"agree": 1, "disagree": 0}, "mean_difference": 0.285, "mean_absolute_difference_as_percent_of_the_mean_size": 12.4, "mean_absolute_difference_in_changes_between_members_as_percent_of_their_mean_size": 1.8}, "ωB97M-V against r²SCAN+rVV10": {"on_each_member's_sign": {"agree": 2, "disagree": 0}, "on_each_pair's_order": {"agree": 1, "disagree": 0}, "mean_difference": -0.065, "mean_absolute_difference_as_percent_of_the_mean_size": 2.8, "mean_absolute_difference_in_changes_between_members_as_percent_of_their_mean_size": 5.4}, "RPBE against r²SCAN+rVV10": {"on_each_member's_sign": {"agree": 2, "disagree": 0}, "on_each_pair's_order": {"agree": 1, "disagree": 0}, "mean_difference": 1.36, "mean_absolute_difference_as_percent_of_the_mean_size": 59.6, "mean_absolute_difference_in_changes_between_members_as_percent_of_their_mean_size": 5.4}}}]}